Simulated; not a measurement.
{"formula": "Ca2Ir3PdAs4", "space_group": "P-4m2", "property": "Bader charges", "method": {"name": "r²SCAN, with Bader's analysis of the density", "program": "our DFT code", "known_error": "In our tests on over 100 crystals, our DFT code's and VASP's mean charges of an element differed by 0.01 e in the median, and by about 0.3 e at most, in perchlorates, where our DFT code's match a calculation with all the electrons."}, "notes": ["Sites are numbered by element in the order of the structure's list, and are given only where an element's atoms differ by 0.05 e or more.", "A Bader charge is not an oxidation state: in a salt it's usually smaller, and in an alloy it also counts how the atoms share the space.", "Our own script averages the atoms' charges, and gives any maximum of the density on a bond between two like atoms of a non-metal or metalloid to those atoms.", "Electrons between the atoms, as in an electride, count as an atom's unless the density has a maximum there.", "The values leave out spin–orbit coupling."], "structure": {"cell": {"a": 4.349, "c": 9.713}, "sites": [["Ca", "2g", 0, 0.5, 0.2581], ["Ir", "1a", 0, 0, 0], ["Ir", "2g", 0, 0.5, 0.6163], ["Pd", "1b", 0.5, 0.5, 0], ["As", "1c", 0.5, 0.5, 0.5], ["As", "1d", 0, 0, 0.5], ["As", "2g", 0, 0.5, 0.8648]], "relaxed_in": "r²SCAN", "starting_structure": "a calculated one from the Alexandria database"}, "values": {"mean_charges_e": {"Ca": 1.44, "Ir": -0.75, "Pd": -0.26, "As": -0.09}, "charges_of_unlike_sites_e": {"Ir1": -0.64, "Ir2": -0.81, "As1": -0.02, "As2": -0.03, "As3": -0.16}, "mean_basin_volumes_Å3": {"Ca": 13.4, "Ir": 22.2, "Pd": 18.9, "As": 17.8}}, "ground_state": {"method": "r²SCAN", "program": "our DFT code", "energy_above_hull_meV_per_atom": 82, "magnetic_order": "none"}, "run_times": {"this_property": ["Our DFT code, r²SCAN single point with Bader charges (10 atoms, 486 k-points): 40 s on 4 vCPUs (AMD EPYC)."]}}